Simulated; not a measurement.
{"material": "amorphous SiO₂/largely crystalline HfO₂ with an oxide layer of 50% Gd and 50% Sm, at 3.6×10¹⁴ cations/cm²", "family": "thinner and thicker dipole layers between amorphous silica and largely crystalline hafnia", "design": {"dopant": "Sm", "codopant": "Gd", "share": 50, "cations": 4}, "added_cations_1e14_per_cm2": {"Gd": 1.81, "Sm": 1.81}, "method": "Learned potentials made this structure. NEP89 quenched the two films, and PET-MAD relaxed them, and then, with every mass set to 25 u, melted the middle of the stack at 5000 K, held it at 3200 K for 4.5 ps, cooled it to 1400 K in 9 ps and then to 100 K, and relaxed it. r²SCAN in VASP at 420 eV (PAW, Γ point, dipole correction) then relaxed it for up to 12 steps, towards 0.12 eV/Å. Atoms tagged 0 stayed where the potentials put them, and those tagged 2 moved as one body. A threshold shift is the vacuum step of a blank, which is the same stack with a layer of HfO₂, less this stack's. The learned potential is poor for open 4f shells, so it melted Y in place of Gd, and only the DFT relaxation tells the two apart. There Gd is trivalent, with its 4f electrons held in the core, so their levels are left out of the gap. The learned potential is poor for open 4f shells, so it melted Y in place of Sm, and only the DFT relaxation tells the two apart. There Sm is trivalent, with its 4f electrons held in the core, so their levels are left out of the gap. Our DFT code has no PAW file of Eu, Gd or Yb with 4f in the core, so VASP calculated these cells. The undoped ones are our DFT code's. The blank's layer has as many cations as this one. What HSE06 adds to the blank is taken from a blank with eight. No cell was tested for whether bonds still join the silica to the hafnia.", "check_against_measurements": "At this dose the method failed its check. With La, Al and Y, mean shifts from the blank were 0.165 V off, where predicting no shift gives 0.166, though the three came out in the measured order. From the stack with no layer, which wasn't the check's zero, they were 0.05 V off. The measured values were interpolated or scaled from other doses, and the other elements and quantities are unchecked at this one. Measured with Gd alone, in other stacks: about −0.35 V from a cap of unknown dose, though +0.11 V without the gate's silicon overlayer (Caraveo-Frescas et al., Applied Physics Letters, 2012). No measured shift was compared for Sm.", "limits": "There is no silicon channel, gate metal or fixed charge, and the layer was put at the interface by hand. The potentials have no explicit long-range electrostatics. PET-MAD's energies favour large dipoles more than r²SCAN's do, so it probably exaggerates differences between layers. The slab's free faces can set its gap. The melt's height is fixed by an assumed volume for each oxide, which the added thickness mostly repeats.", "note": "This is one small glass. Its step scatters from glass to glass by 0.6 to 1.2 V, depending on the layer, so only the mean of many is a prediction. A state's shares are of its weight inside VASP's PAW spheres, and another division would give other shares.", "caution": "Some of these results are doubtful; see the notes after them.", "zero_of_the_shifts": "The blank only adds HfO₂ to HfO₂, which should shift nothing, yet its vacuum step lies 0.21 ± 0.05 V from that of the stack with no layer, for an unknown cause. So the zero of these shifts is unsure by about that much, and those from the blank were mostly more negative than the measured ones.", "threshold_shift_of_all_cells_V": {"mean": -0.301, "standard_error": 0.076, "cells": 128, "mean_from_the_stack_with_no_layer": -0.088}, "r2SCAN": {"vacuum_step_hafnia_less_silica_eV": -1.653, "slab_gap_eV": 3.672, "highest_filled_state_shares": {"O": 0.97, "Si": 0.01, "Hf": 0.0, "Sm": 0.0, "Gd": 0.03}, "lowest_empty_state_shares": {"O": 0.15, "Si": 0.0, "Hf": 0.84, "Sm": 0.0, "Gd": 0.0}, "threshold_shift_V": 0.731, "largest_force_left_eV_per_angstrom": 0.417, "dopants": {"Gd": {"effective_coordination_number": 3.93, "oxygen_bond_angstrom": 2.199, "share_of_its_oxygens_on_Si": 0.88, "share_of_its_oxygens_on_Hf": 0.0}, "Sm": {"effective_coordination_number": 3.98, "oxygen_bond_angstrom": 2.277, "share_of_its_oxygens_on_Si": 0.7, "share_of_its_oxygens_on_Hf": 0.4}}, "Si_O_Si_bridges": 39, "oxygens_on_one_Si": 18, "O_O_bonds": 0}, "structure_from_the_learned_potentials": {"cell_angstrom": [10.5, 10.5, 28.0], "elements": "O O Si Si Si O O O Si O O Si O O Si O Si O Si Si O O O O O Si O Si O O O O Si O Si Si O O Si O O O O Si O O O O O O Si O O Si O O O O O O Si O Si O Si Si O O O Si Si O O O O O O O Hf O O Hf O Hf O Hf Hf O Hf O Hf Hf O O Hf O O O Hf O O O O O O Hf O O Hf O O Hf O O Hf O Hf O Hf O Hf Hf Hf O Hf O Hf O O O Hf O O O O O O O O O Hf O O Hf Sm O O Gd O O O O Sm Gd", "tags": "1110001110011001101110100001111000000010001001111010111100111110101110002211112111212211122112112221222112211121111121111221221112121211221111121111111111", "positions_angstrom": [[4.893, 9.239, 11.016], [9.136, 10.266, 11.029], [0.828, 8.218, 9.602], [5.177, 0.056, 6.843], [10.236, 8.836, 7.228], [8.065, 0.122, 8.542], [1.598, 5.743, 14.686], [2.125, 9.225, 9.596], [5.569, 10.116, 16.61], [1.141, 4.42, 7.622], [4.697, 5.555, 5.662], [10.405, 0.604, 11.682], [7.18, 9.947, 16.362], [2.021, 5.082, 5.257], [1.091, 3.98, 6.056], [0.099, 7.913, 11.006], [1.896, 9.359, 13.614], [6.965, 6.523, 6.805], [7.854, 10.207, 10.074], [4.942, 5.06, 9.499], [0.902, 3.369, 13.838], [5.476, 10.496, 8.406], [8.125, 6.617, 9.232], [4.266, 1.364, 6.443], [8.49, 2.088, 6.813], [3.159, 6.142, 5.788], [2.283, 10.496, 5.472], [5.1, 10.476, 10.028], [1.165, 6.678, 9.124], [1.03, 0.905, 10.51], [5.516, 6.569, 9.835], [9.384, 10.019, 6.432], [2.674, 8.983, 5.986], [4.204, 9.258, 6.563], [2.622, 1.268, 6.456], [8.585, 3.684, 6.469], [8.774, 4.814, 7.649], [2.877, 6.382, 7.375], [2.232, 0.38, 9.555], [6.706, 0.15, 6.236], [2.934, 7.616, 5.104], [1.292, 8.655, 6.817], [2.347, 5.19, 18.989], [8.154, 0.487, 6.964], [1.854, 2.555, 5.877], [9.094, 8.567, 15.589], [3.273, 4.938, 9.42], [9.303, 5.521, 15.378], [5.546, 4.032, 10.59], [9.471, 7.399, 7.036], [4.5, 4.81, 13.783], [7.084, 4.106, 5.878], [7.317, 6.774, 11.772], [8.036, 9.617, 14.837], [6.564, 0.726, 10.629], [9.936, 7.229, 13.47], [10.009, 3.853, 5.623], [5.543, 4.683, 8.026], [3.378, 9.896, 13.477], [7.183, 8.761, 10.047], [7.003, 7.162, 10.269], [5.235, 9.561, 18.149], [0.57, 7.103, 12.309], [2.164, 1.002, 8.015], [1.608, 4.712, 13.408], [2.068, 5.464, 8.438], [6.994, 8.754, 13.959], [3.705, 0.84, 10.105], [3.174, 4.549, 12.933], [8.352, 6.4, 7.668], [6.032, 5.204, 6.552], [10.206, 9.215, 8.809], [9.322, 3.413, 21.252], [1.816, 10.274, 20.633], [7.34, 1.242, 18.882], [2.803, 8.292, 19.076], [8.627, 0.496, 14.362], [5.494, 3.454, 13.763], [3.258, 8.674, 21.081], [10.188, 5.237, 19.3], [10.016, 1.856, 19.29], [8.789, 8.669, 17.649], [9.9, 8.757, 22.896], [5.909, 3.724, 20.043], [1.846, 1.679, 22.558], [3.027, 1.637, 20.895], [3.057, 8.61, 16.979], [4.992, 5.776, 19.977], [3.472, 1.848, 17.663], [4.076, 3.456, 21.047], [8.633, 1.494, 21.047], [0.678, 0.129, 18.914], [1.627, 8.806, 15.217], [6.757, 4.83, 21.792], [5.963, 0.103, 19.99], [4.599, 1.609, 19.296], [9.712, 7.107, 21.01], [7.159, 7.82, 22.823], [5.884, 6.694, 21.871], [4.808, 3.672, 17.69], [9.827, 10.249, 20.756], [1.451, 3.629, 20.758], [1.927, 8.725, 22.711], [6.709, 2.242, 21.041], [1.912, 7.904, 12.81], [0.573, 7.0, 22.471], [1.67, 6.889, 20.773], [2.005, 1.824, 19.139], [5.914, 7.448, 18.852], [1.895, 6.853, 16.998], [1.839, 5.104, 22.781], [3.408, 5.212, 17.164], [7.64, 2.403, 15.976], [4.607, 9.14, 15.76], [8.641, 1.753, 17.566], [7.551, 9.078, 19.235], [8.666, 5.317, 21.012], [4.468, 6.909, 17.444], [0.774, 3.564, 18.747], [4.133, 4.634, 15.389], [0.941, 6.879, 18.86], [2.97, 5.25, 21.072], [0.458, 3.462, 22.452], [0.917, 5.528, 12.141], [8.329, 8.617, 21.418], [9.842, 1.497, 22.739], [0.229, 6.999, 15.374], [7.56, 4.45, 19.079], [9.723, 0.102, 17.394], [7.326, 10.41, 21.415], [5.899, 3.334, 15.843], [9.863, 5.288, 22.792], [9.736, 3.502, 17.333], [5.343, 8.465, 20.634], [7.354, 6.899, 20.402], [7.42, 7.074, 17.596], [3.888, 6.84, 22.133], [4.254, 0.098, 21.319], [2.389, 0.014, 17.481], [9.898, 6.874, 17.375], [8.494, 5.273, 17.25], [0.084, 8.709, 18.774], [5.056, 1.192, 16.44], [0.634, 10.347, 22.345], [7.739, 6.142, 13.734], [0.7, 10.285, 12.914], [5.265, 6.204, 13.554], [9.417, 2.657, 14.088], [2.186, 3.388, 17.19], [6.878, 4.974, 16.061], [9.635, 1.937, 12.119], [8.025, 4.039, 13.106], [6.74, 2.917, 11.85], [4.969, 8.494, 13.009]]}, "structure_after_r2SCAN": {"cell_angstrom": [10.5, 10.5, 28.0], "elements": "O O Si Si Si O O O Si O O Si O O Si O Si O Si Si O O O O O Si O Si O O O O Si O Si Si O O Si O O O O Si O O O O O O Si O O Si O O O O O O Si O Si O Si Si O O O Si Si O O O O O O O Hf O O Hf O Hf O Hf Hf O Hf O Hf Hf O O Hf O O O Hf O O O O O O Hf O O Hf O O Hf O O Hf O Hf O Hf O Hf Hf Hf O Hf O Hf O O O Hf O O O O O O O O O Hf O O Hf Sm O O Gd O O O O Sm Gd", "tags": "1110001110011001101110100001111000000010001001111010111100111110101110002211112111212211122112112221222112211121111121111221221112121211221111121111111111", "positions_angstrom": [[4.764, 9.322, 10.951], [9.03, 10.492, 11.011], [0.82, 8.25, 9.624], [5.177, 0.056, 6.843], [10.236, 8.836, 7.228], [8.065, 0.122, 8.542], [1.3, 6.196, 15.111], [2.075, 9.314, 9.688], [5.022, 10.79, 16.57], [1.141, 4.42, 7.622], [4.697, 5.555, 5.662], [10.249, 0.915, 11.584], [6.601, 10.494, 16.257], [2.021, 5.082, 5.257], [1.091, 3.98, 6.056], [0.035, 8.014, 11.011], [1.612, 9.82, 13.611], [6.965, 6.523, 6.805], [7.755, 10.283, 10.068], [4.925, 5.085, 9.487], [0.53, 3.752, 14.296], [5.476, 10.496, 8.406], [8.115, 6.686, 9.213], [4.266, 1.364, 6.443], [8.49, 2.088, 6.813], [3.159, 6.142, 5.788], [2.283, 10.496, 5.472], [5.026, 10.563, 9.987], [1.194, 6.707, 9.165], [0.949, 1.071, 10.462], [5.505, 6.597, 9.808], [9.384, 10.019, 6.432], [2.674, 8.983, 5.986], [4.204, 9.258, 6.563], [2.622, 1.268, 6.456], [8.585, 3.684, 6.469], [8.774, 4.814, 7.649], [2.877, 6.382, 7.375], [2.174, 0.466, 9.571], [6.706, 0.15, 6.236], [2.934, 7.616, 5.104], [1.292, 8.655, 6.817], [1.753, 5.973, 18.915], [8.154, 0.487, 6.964], [1.854, 2.555, 5.877], [8.639, 9.306, 15.567], [3.262, 4.937, 9.415], [8.935, 6.238, 15.494], [5.457, 4.074, 10.628], [9.471, 7.399, 7.036], [4.102, 5.192, 13.798], [7.084, 4.106, 5.878], [7.345, 6.774, 11.714], [7.41, 10.063, 14.747], [6.463, 0.787, 10.59], [9.666, 7.902, 13.559], [10.009, 3.853, 5.623], [5.543, 4.683, 8.026], [3.056, 10.395, 13.334], [7.134, 8.819, 10.116], [6.978, 7.207, 10.242], [4.692, 10.254, 18.119], [0.304, 7.49, 12.481], [2.164, 1.002, 8.015], [1.198, 5.1, 13.826], [2.068, 5.464, 8.438], [6.504, 8.966, 14.0], [3.653, 0.956, 10.097], [2.681, 4.896, 13.152], [8.352, 6.4, 7.668], [6.032, 5.204, 6.552], [10.206, 9.215, 8.809], [8.745, 4.185, 21.222], [1.239, 11.046, 20.603], [6.793, 1.974, 18.911], [2.259, 9.066, 19.091], [7.713, 0.922, 13.987], [5.095, 3.868, 13.888], [2.682, 9.446, 21.051], [9.602, 6.02, 19.276], [9.51, 2.619, 19.316], [8.21, 9.442, 17.635], [9.324, 9.53, 22.866], [5.329, 4.496, 20.045], [1.27, 2.451, 22.528], [2.451, 2.41, 20.865], [2.54, 9.359, 17.006], [4.422, 6.551, 19.977], [2.945, 2.617, 17.656], [3.499, 4.228, 21.018], [8.056, 2.267, 21.017], [0.146, 0.896, 18.876], [1.258, 9.442, 15.21], [6.18, 5.602, 21.762], [5.384, 0.838, 19.978], [4.018, 2.31, 19.296], [9.136, 7.88, 20.98], [6.582, 8.593, 22.793], [5.307, 7.466, 21.841], [4.261, 4.33, 17.695], [9.25, 11.021, 20.726], [0.874, 4.402, 20.728], [1.351, 9.498, 22.682], [6.145, 3.029, 21.023], [1.693, 8.262, 12.962], [-0.004, 7.772, 22.441], [1.093, 7.662, 20.743], [1.468, 2.612, 19.104], [5.313, 8.164, 18.819], [1.295, 7.678, 17.036], [1.262, 5.877, 22.751], [2.684, 5.969, 16.931], [7.152, 2.89, 16.007], [4.022, 9.847, 15.743], [8.121, 2.545, 17.651], [7.003, 9.837, 19.212], [8.089, 6.09, 20.982], [3.854, 7.608, 17.412], [0.253, 4.345, 18.74], [3.819, 5.277, 15.426], [0.357, 7.665, 18.872], [2.393, 6.022, 21.042], [-0.118, 4.234, 22.422], [0.422, 5.885, 12.618], [7.752, 9.389, 21.388], [9.266, 2.269, 22.71], [-0.257, 7.736, 15.469], [7.008, 5.21, 19.099], [9.15, 0.891, 17.377], [6.749, 11.183, 21.386], [5.44, 3.911, 15.952], [9.286, 6.06, 22.763], [9.194, 4.274, 17.391], [4.766, 9.238, 20.604], [6.774, 7.676, 20.387], [6.851, 7.808, 17.602], [3.312, 7.613, 22.103], [3.678, 0.87, 21.289], [1.828, 0.757, 17.483], [9.327, 7.688, 17.411], [8.008, 6.037, 17.343], [-0.476, 9.506, 18.761], [4.536, 1.871, 16.463], [0.058, 11.119, 22.316], [7.351, 6.416, 13.791], [0.392, 10.672, 12.93], [4.88, 6.518, 13.368], [9.131, 2.785, 14.107], [1.646, 4.138, 17.177], [6.519, 5.507, 16.122], [9.524, 2.274, 12.034], [7.766, 4.206, 13.269], [6.504, 2.91, 12.053], [4.487, 8.774, 12.963]]}, "notes_on_the_results": {"known_limit": "Where our DFT code holds a lanthanide's 4f shell in the core, it uses pslibrary's PAW files with an added f projector. That projector was set by agreement with VASP, so a repeat in VASP isn't wholly independent. "}, "run_times": ["melt and quench of 2 cells with the learned potential PET-MAD, 64 runs (154 atoms): 2,703 to 4,880 s each on 4 vCPUs (AMD EPYC).", "r²SCAN relaxation in VASP, 128 runs (154 atoms): 825 to 3,685 s each on 16 vCPUs (AMD EPYC, Intel Xeon).", "HSE06 single point in VASP, 4 runs (154 atoms): 1,452 to 1,565 s each on 16 vCPUs (AMD EPYC)."]}